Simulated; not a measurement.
{"formula": "FeRhAs6", "space_group": "C2/m", "property": "band gap", "method": {"name": "HSE06, without phonons or spin–orbit coupling", "program": "dft", "known_error": "In our tests HSE06 closed several narrow gaps, of up to 0.3 eV, and an optical one of 0.75 eV. A zero can also be false where the real crystal has a lower symmetry."}, "notes": ["The run keeps the crystal's symmetry, so it could miss a gap that needs orbitals or charges to order.", "The remaining notes are on the crystal's structure and ground state.", "r²SCAN puts the magnetic metals Cr, Fe and Co too low in energy beside many of their compounds, so one that has been made can seem unstable, most of all where that element is among its competing phases.", "r²SCAN can give a metal moments that are too large, or that the real one lacks, and can choose the wrong order."], "caution": "The crystal's structure or ground state is in some doubt; see the notes after the results.", "values": {"band_gap_eV": 0.0}, "structure": {"cell": {"a": 11.876, "b": 8.405, "c": 8.399, "beta": 134.99}, "sites": [["Fe", "4e", 0.25, 0.25, 0], ["Rh", "4f", 0.25, 0.25, 0.5], ["As", "4i", 0.1439, 0, 0.2957], ["As", "4i", 0.1515, 0, 0.9979], ["As", "8j", 0.0054, 0.3473, 0.6534], ["As", "8j", 0.1532, 0.3524, 0.1476]], "relaxed_in": "r²SCAN", "starting_structure": "a calculated one from the Alexandria database"}, "ground_state": {"method": "r²SCAN", "program": "dft", "energy_above_hull_meV_per_atom": 9, "band_gap_eV": 0.0, "magnetic_order": "antiferromagnetic"}, "notes_on_the_results": {"notes": ["The bands touch, cross or nearly do, so any gap is under 0.05 eV.", "The band edges aren't followed once the gap has closed, so how far the bands overlap or have crossed is unknown.", "The remaining notes are on the crystal's structure and ground state.", "The ground state's bands, in r²SCAN, touch or overlap only slightly, and that functional can close a real gap."]}, "run_times": {"this_property": ["HSE06 single point with band energies, 3 runs (32 atoms, 16 k-points, spin-polarised): from 2.9 min (bands at 11 k-points) to 5.8 min (bands at 21 k-points) on 32 vCPUs (Intel Xeon), summing to 12 min.", "HSE06 single point (32 atoms, 16 k-points, spin-polarised): 2.1 min on 32 vCPUs (Intel Xeon).", "Together these used 7.8 vCPU-hours."]}}